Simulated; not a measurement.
{"formula": "Sr4CdF10", "space_group": "I4/m", "property": "spin–orbit splittings at the band edges", "method": {"name": "r²SCAN with spin–orbit coupling", "program": "dft", "known_error": "In our tests on 11 semiconductors with no atom heavier than tellurium, r²SCAN's split-off energies were typically 5% under the measured ones (in Carrier and Wei, arXiv:cond-mat/0403409), while its gaps are usually too narrow, and its spin splittings have had only one test against measurement (Sakano et al., arXiv:1205.3005)."}, "notes": ["The bands, and so the gap, were made self-consistent with spin–orbit coupling, with no atom moved.", "The crystal has an inversion, which with time reversal keeps every level twofold, so no band's spins are split.", "Coordinates of k are in the reciprocal axes of the conventional cell.", "The remaining notes are on the crystal's structure and ground state.", "The gap of a halide in r²SCAN is typically 25 to 35% too narrow, by our tests."], "structure": {"cell": {"a": 9.024, "c": 5.714}, "sites": [["Sr", "8h", 0.2024, 0.3993, 0], ["Cd", "2a", 0, 0, 0], ["F", "4d", 0, 0.5, 0.25], ["F", "16i", 0.0972, 0.1931, 0.2408]], "relaxed_in": "r²SCAN", "starting_structure": "a calculated one from the Alexandria database"}, "values": {"r²SCAN_gap_without_the_coupling_eV": 6.11, "r²SCAN_gap_with_the_coupling_eV": 6.09, "valence_top_at": "zone-boundary point k = (1, 0, 0)", "conduction_bottom_at": "Γ", "valence_spin_splitting_meV": 0, "valence_spin_splitting_coefficient_α_eV_Å": 0, "conduction_spin_splitting_meV": 0, "conduction_spin_splitting_coefficient_α_eV_Å": 0}, "ground_state": {"method": "r²SCAN", "program": "dft", "energy_above_hull_meV_per_atom": 14, "magnetic_order": "none"}, "notes_on_the_results": {"notes": ["Without the coupling, neither edge is a threefold level that lies clear of the other bands, so no split-off energy is given."]}, "run_times": {"this_property": ["r²SCAN+SOC single point with band energies (15 atoms, 45 k-points, with a search for the band edges over many further k-points): 16 s on 16 vCPUs (Intel Xeon)."]}}